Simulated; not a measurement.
{"formula": "Ti2MoAu2", "space_group": "Cmmm", "property": "optical response and colour of a metal", "method": {"name": "r²SCAN", "program": "dft", "known_error": "In our tests on 21 metals, its reflectance near 633 nm missed the measured one by 4 percentage points in the median, but by 19 to 28 in copper, TiN and AuAl₂, and in an earlier test by 38 in VN."}, "notes": ["The spectrum is that of independent particles, without local fields or spin–orbit coupling. The free electrons' damping isn't calculated, but taken as 0.1 eV. The transitions between bands are smeared by 0.1 eV, and their lifetimes, which would smooth peaks and dips, are left out.", "A reflectance is a flat surface's at normal incidence, and the colour is that of its mirror reflection in daylight. They and ε are means over polarisations. The film is free-standing and has that mean ε, and the sunlight is AM1.5G. The sphere is far smaller than the wavelength, and a value for a range is a mean over photon energy.", "r²SCAN puts the filled d bands of Au too high, so any transitions from them begin too low, in a true metal by some tenths of an eV.", "The lowest plasmon is taken as the first energy at which ε₁ rises through zero with an ε₂ under 2, or under 5 if that zero is sharp. The strongest peak of energy loss can lie far higher. Over 8 eV ε₁ often grazes zero, so the plasmon can be many eV wide, and another zero could have counted. Its energy hasn't been tested against measurement."], "structure": {"cell": {"a": 3.241, "b": 16.728, "c": 3.177}, "sites": [["Ti", "4i", 0, 0.0886, 0], ["Mo", "2c", 0.5, 0, 0.5], ["Au", "4j", 0, 0.318, 0.5]], "relaxed_in": "r²SCAN", "starting_structure": "a calculated one from the Alexandria database"}, "values": {"unscreened_plasma_energy_of_free_electrons_eV": 3.82, "least_unscreened_plasma_energy_over_polarisations_eV": 3.35, "polarisation_of_plasmon_and_onset": "along a", "lowest_plasmon_eV": 11.34, "interband_onset_eV": null, "reflectance_percent": {"450 nm": 56, "550 nm": 61, "633 nm": 59, "650 nm": 58}, "permittivity_at_633_nm": {"ε1": 6.4, "ε2": 33}, "interband_ε2": {"0.5 eV": 60, "0.75 eV": 34, "1 eV": 32, "1.25 eV": 36, "1.5 eV": 33, "2 eV": 33, "3 eV": 19, "5 eV": 9.6}, "colour_CIELAB": {"L*": 82, "a*": -2, "b*": 4, "C*": 4}, "sunlight_absorbed_by_an_opaque_piece_percent": 40, "daylight_through_a_10_nm_film_percent": 14, "width_of_hyperbolic_range_eV": 0.0, "absorption_of_a_small_sphere_in_water_um2_per_um3": {"400 to 700 nm": 11, "700 to 1350 nm": 3.9}, "mean_interband_ε2_from_800_to_2500_nm": 36}, "ground_state": {"method": "r²SCAN", "program": "dft", "energy_above_hull_meV_per_atom": 71, "magnetic_order": "none"}, "notes_on_the_results": {"notes": ["The free electrons' plasma energy is 3.82 eV (4.1 along a, 3.3 along b and 4.0 along c). The plasmon is given for light polarised along a, where the crystal conducts best. That polarisation's ε₁ first rises through zero at 0.79 eV, but with an ε₂ of 34 that is too damped to count as a plasmon. The lowest zero that is sharp, or has little loss, is the plasmon at 11.34 eV.", "For light polarised along a, the ε₂ of the transitions between bands is already over 1 at 0.3 eV, the lowest energy that is looked at, so no onset is given. A clear window, in which it stays under 1 just above the plasmon, is looked for only where the plasmon lies under 5 eV.", "At 633 nm, depending on the polarisation, it reflects 56% along a, 62% along b and 58% along c, a contrast of 6 points.", "The absorption of a small sphere of it in water has no strong, clear peak between 0.5 and 5 eV, but rises to 55 μm² per μm³ by 5 eV. The sphere's plasmon needs ε₁ near −3.5 and a small ε₂.", "From 2.79 eV to 3.15 eV, ε₁ is negative for one polarisation and positive for another, and that is the widest of several such stretches. But to count as hyperbolic it has to be larger in size than ε₂ in both, and no such range is 0.05 eV wide. Within that stretch it comes nearest at 3.00 eV, where ε is −5.6 + 19i along a, 2.4 + 19i along b and −1.8 + 18i along c."]}, "run_times": {"this_property": ["r²SCAN single point with independent-particle optics (5 atoms, 720 k-points, 360-point k-mesh for the optics, 81 bands, k·p interpolation between the k-points): 58 s on 4 vCPUs (AMD EPYC)."]}}